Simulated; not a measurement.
{"formula": "Eu2O2(SO4)", "space_group": "C2/c", "property": "relaxed structure and ground state", "method": {"name": "r²SCAN", "program": "VASP 6.6.1", "in_general": "The crystal is relaxed with density functional theory in VASP, a plane-wave PAW code, using r²SCAN, a meta-GGA functional, with spin. DFT starts from a learned potential's guess (PET-MAD or PET-OMat) where that lies near the starting structure, and from the starting structure too where the guess goes far. A few collinear magnetic orders are tried wherever a moment survives, and the relaxation keeps the starting symmetry unless such an order lowers it. All this is at 0 K, for perfectly ordered crystals, without zero-point energy, spin–orbit coupling, a Hubbard U or long-range dispersion forces. VASP gives the energies, forces and stresses, and our own optimiser moves the atoms and the cell, with the stress corrected for the finite cutoff.", "caveats": ["r²SCAN can make the volume of a compound of divalent Eu 5% too small. It also binds trivalent Eu too weakly, by about 0.6 eV for each Eu atom beyond its usual error, in our test against measurement.", "The ground state's runs didn't search the filling of the open d or f shell, so a state of lower energy, perhaps with a gap, may have been missed."]}, "notes": ["r²SCAN can make the volume of a compound of divalent Eu 5% too small. It also binds trivalent Eu too weakly, by about 0.6 eV for each Eu atom beyond its usual error, in our test against measurement."], "caution": "Some of these results are doubtful; see the notes after them.", "structure": {"cell": {"a": 13.848, "b": 4.18, "c": 8.112, "beta": 107.45}, "sites": [["Eu", "8f", 0.1681, 0.0102, 0.0833], ["S", "4e", 0, 0.4473, 0.25], ["O", "8f", 0.0008, 0.2378, 0.3981], ["O", "8f", 0.0919, 0.355, 0.7956], ["O", "8f", 0.246, 0.4812, 0.623]], "relaxed_in": "r²SCAN", "starting_structure": "a measured one from the Crystallography Open Database", "before_relaxation": {"space_group": "C2/c", "cell": {"a": 13.67, "b": 4.193, "c": 8.139, "beta": 107.46}, "sites": [["Eu", "8f", 0.1698, 0.0046, 0.0847], ["S", "4e", 0, 0.4598, 0.25], ["O", "8f", 0.0003, 0.2309, 0.3951], ["O", "8f", 0.0925, 0.3553, 0.7958], ["O", "8f", 0.2461, 0.4889, 0.6237]]}}, "values": {"volume_Å3_per_atom": 12.44, "density_g_per_cm3": 6.4, "formation_energy_eV_per_atom": -2.576, "cohesive_energy_eV_per_atom": 5.27, "band_gap_eV": 0.0, "magnetic_order": "ferromagnetic", "net_spin_moment_μB_per_formula_unit": 12.0, "largest_atomic_spin_moment_μB": 6.0}, "measured": ["Measured at an unlisted temperature: a = 13.670 Å, b = 4.193 Å, c = 8.139 Å and β = 107.46° (Zeitschrift für anorganische und allgemeine Chemie 628, 2171, 2002; COD 1531329). The relaxed volume is 0.7% larger. In the measured cell, the relaxed fractional coordinates put every atom within 0.06 Å of its measured place."], "notes_on_the_results": {"notes": ["Relaxed Eu₂O₂(SO₄): space group C2/c, 18 atoms in the primitive cell, 12.44 Å³ per atom, 6.40 g/cm³", "Neighbours: Eu has 8 O at 2.30 to 2.74 Å [1 more O at 3.22 Å]. S has 4 O (2 at 1.47 and 2 at 1.48 Å). O1 has 1 S at 1.48 Å and 2 Eu at 2.57 Å. O2 has 1 S at 1.47 Å and 2 Eu at 2.68 and 2.74 Å. O3 has 4 Eu at 2.30 to 2.36 Å. The shortest Eu–Eu distance is 3.58 Å.", "Formation energy: −2.576 eV per atom, from distorted bcc Eu (space group Cmme, antiferromagnetic in r²SCAN), orthorhombic S₈ (space group Fddd) and O₂ molecules.", "A moment of about 6 μB marks Eu as trivalent, or nearly so. The real trivalent ion has no moment in its ground state, since its orbital moment, which is left out here, cancels its spin. r²SCAN also puts its one empty majority-spin 4f level at or just above the Fermi level, which closes any real gap or makes it far too narrow.", "Magnetism: undecided, since the lowest states are too close to rank with confidence. One has opposed spins and no net moment, and the results here are for another, which is ferromagnetic, with a net moment of 12.00 μB per formula unit (μ₀M = 1.249 T). The moments within atomic spheres, whose radii are about 0.4 of each atom's shortest bond and so grow with it, are Eu 6.00, O3 −0.17 μB.", "This is the lowest state found from 11 collinear starts. On the structure relaxed from parallel spins, rougher runs with fewer k-points give the states these energies in meV per Eu, by the share of Eu–Eu pairs that are opposed: parallel, 0; none at 3.58 Å, none at 3.63 Å and all at 4.44 Å, +0.7; half at 3.58 Å, half at 3.63 Å and half at 4.44 Å, +14.2; all at 3.58 Å, none at 3.63 Å and all at 4.44 Å, +15.6. With the full k-points, and relaxed only where that promised a gain, the best other state lies 0.2 meV per Eu higher. The list leaves out further states, from +15.9 up.", "Band gap (r²SCAN): none, or under 0.05 eV, as the valence and conduction bands touch or nearly do. The density of states at the Fermi level, averaged over about 0.1 eV, is 0.13 per eV per atom. Its spin polarisation is 100%, in favour of the majority spin. It is a half-metal: the minority spin has a gap of 5.01 eV, with the Fermi level 0.95 eV above the gap's lower edge. But r²SCAN puts europium's filled 4f states too high, which often closes a gap, and makes what is said of the two spins unreliable. The electrons here nearly fill whole bands, so the real crystal may well be a semiconductor."], "on_the_method": {"caveats": ["A moment of about 6 μB marks Eu as trivalent, or nearly so. The real trivalent ion has no moment in its ground state, since its orbital moment, which is left out here, cancels its spin. r²SCAN also puts its one empty majority-spin 4f level at or just above the Fermi level, which closes any real gap or makes it far too narrow.", "The density of states at the Fermi level, averaged over about 0.1 eV, is 0.13 per eV per atom. Its spin polarisation is 100%, in favour of the majority spin. It is a half-metal: the minority spin has a gap of 5.01 eV, with the Fermi level 0.95 eV above the gap's lower edge. But r²SCAN puts europium's filled 4f states too high, which often closes a gap, and makes what is said of the two spins unreliable."]}}, "run_times": {"this_calculation": ["VASP, r²SCAN single point (18 atoms, 24 k-points, spin-polarised, light settings): 8.2 min on 4 vCPUs (Intel Xeon).", "VASP, r²SCAN single point, 15 runs (spin-polarised): from 8.6 min to 3.2 h (both of those: 18 atoms, 80 k-points, light settings) on 16 vCPUs, summing to 11 h.", "VASP, r²SCAN single point (36 atoms, 120 k-points, spin-polarised): 65 min on 32 vCPUs (AMD EPYC).", "The learned potential PET-OMat, finite-difference Hessian to precondition DFT's relaxation (18 atoms): 11 s on 4 vCPUs (AMD EPYC).", "VASP, r²SCAN relaxation (18 atoms, 108 k-points, spin-polarised, 3 steps): 43 min on 16 vCPUs (AMD EPYC).", "VASP, r²SCAN single point with band energies (18 atoms, 240 k-points, bands at 245 k-points, spin-polarised): 41 min on 32 vCPUs (AMD EPYC).", "Together these used 241 vCPU-hours."]}}